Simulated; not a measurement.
{"material": "amorphous SiO₂/largely crystalline HfO₂ with an oxide layer of 75% Gd and 25% Be", "family": "dipole layers between amorphous silica and largely crystalline hafnia", "design": {"dopant": "Be", "codopant": "Gd", "share": 75}, "added_cations_1e14_per_cm2": {"Be": 1.81, "Gd": 5.44}, "method": "Learned potentials made this structure. NEP89 quenched the two films, and PET-MAD relaxed them, and then, with every mass set to 25 u, melted the middle of the stack at 5000 K, held it at 3200 K for 4.5 ps, cooled it to 1400 K in 9 ps and then to 100 K, and relaxed it. r²SCAN in VASP at 420 eV (PAW, Γ point, dipole correction) then relaxed it for up to 12 steps, towards 0.12 eV/Å. Atoms tagged 0 stayed where the potentials put them, and those tagged 2 moved as one body. A threshold shift is the vacuum step of a blank, which is the same stack with a layer of HfO₂, less this stack's. The learned potential is poor for open 4f shells, so it melted Y in place of Gd, and only the DFT relaxation tells the two apart. There Gd is trivalent, with its 4f electrons held in the core, so their levels are left out of the gap. Our DFT code has no PAW file of Eu, Gd or Yb with 4f in the core, so VASP calculated these cells. The undoped ones are our DFT code's.", "check_against_measurements": "This method missed its check: for six elements, differences between mean shifts were 0.32 V off, where 0.25 was allowed and predicting no change gives 0.44. That supports a large change's direction, and not its size. The other quantities are unchecked. No measured shift was compared for Be. Measured with Gd alone, in other stacks: about −0.35 V from a cap of unknown dose, though +0.11 V without the gate's silicon overlayer (Caraveo-Frescas et al., Applied Physics Letters, 2012).", "limits": "There is no silicon channel, gate metal or fixed charge, and the layer was put at the interface by hand. The potentials have no explicit long-range electrostatics. PET-MAD's energies favour large dipoles more than r²SCAN's do, so it probably exaggerates differences between layers. The slab's free faces can set its gap. The melt's height is fixed by an assumed volume for each oxide, which the added thickness mostly repeats.", "note": "This is one small glass. Its step scatters from glass to glass by 0.6 to 1.2 V, depending on the layer, so only the mean of many is a prediction. A state's shares are of its weight inside VASP's PAW spheres, and another division would give other shares.", "zero_of_the_shifts": "The blank only adds HfO₂ to HfO₂, which should shift nothing, yet its vacuum step lies 0.26 ± 0.05 V from that of the stack with no layer, for an unknown cause. So the zero of these shifts is unsure by about that much, and those from the blank were mostly more negative than the measured ones.", "threshold_shift_of_all_cells_V": {"mean": -0.339, "standard_error": 0.062, "cells": 125, "mean_from_the_stack_with_no_layer": -0.072}, "r2SCAN": {"vacuum_step_hafnia_less_silica_eV": -1.649, "slab_gap_eV": 4.368, "highest_filled_state_shares": {"Si": 0.0, "O": 0.95, "Hf": 0.05, "Gd": 0.0, "Be": 0.0}, "lowest_empty_state_shares": {"Si": 0.0, "O": 0.2, "Hf": 0.59, "Gd": 0.21, "Be": 0.0}, "threshold_shift_V": -0.146, "largest_force_left_eV_per_angstrom": 0.076, "dopants": {"Be": {"effective_coordination_number": 2.84, "oxygen_bond_angstrom": 1.559, "share_of_its_oxygens_on_Si": 0.5, "share_of_its_oxygens_on_Hf": 0.5}, "Gd": {"effective_coordination_number": 5.39, "oxygen_bond_angstrom": 2.294, "share_of_its_oxygens_on_Si": 0.26, "share_of_its_oxygens_on_Hf": 0.83}}, "Si_O_Si_bridges": 42, "oxygens_on_one_Si": 12, "O_O_bonds": 0}, "structure_from_the_learned_potentials": {"cell_angstrom": [10.5, 10.5, 29.0], "elements": "Si O O Si O O Si O O O O O O O O O O O Si Si O Si O O O O Si Si O O Si O O Si Si O Si O Si Si O O O O Si Si O O O O O O O Si Si O O O Si Si Si O O Si O O O Si O O O Si O O O O Hf O O O O Hf O O O O Hf O O O O O O Hf O Hf O O Hf O O O O Hf Hf Hf Hf Hf O Hf Hf Hf Hf O Hf Hf Hf O Hf O O O O Hf O Hf O O O O O O O O O O Hf O O Hf O Hf O O O Gd O Gd O O O O Be Gd O Gd Be Gd O Gd O O O", "tags": "0010011010001101100100001001101110110010011110000110110111001001011101011112112111121122221212222122122211212111212211221112211122121222112221121111111111111111111", "positions_angstrom": [[9.808, 4.388, 6.147], [6.827, 3.411, 7.941], [9.867, 6.934, 12.289], [0.954, 9.727, 6.595], [6.502, 7.398, 5.599], [4.941, 6.567, 9.899], [2.898, 4.452, 9.263], [2.878, 5.903, 8.503], [8.684, 7.58, 9.942], [0.759, 0.532, 5.609], [5.803, 4.938, 6.151], [9.678, 7.114, 7.603], [4.82, 5.494, 12.333], [4.845, 0.632, 11.57], [9.866, 4.404, 7.762], [3.167, 8.363, 9.427], [9.978, 1.391, 12.326], [4.779, 7.23, 7.436], [6.358, 0.833, 6.583], [9.092, 1.653, 10.961], [8.28, 4.0, 5.753], [10.03, 7.358, 6.04], [0.396, 3.266, 5.655], [7.738, 0.859, 7.482], [6.25, 4.337, 10.384], [0.888, 8.255, 5.914], [6.811, 3.658, 6.345], [10.062, 6.972, 10.705], [2.507, 9.817, 11.411], [4.859, 0.7, 7.299], [10.411, 4.104, 9.266], [8.705, 3.684, 16.683], [5.684, 3.588, 15.72], [3.263, 0.778, 7.733], [5.815, 3.288, 9.198], [2.893, 4.723, 10.871], [3.914, 7.117, 8.779], [10.159, 9.804, 7.617], [6.303, 0.686, 10.823], [6.037, 6.415, 6.794], [4.265, 3.652, 8.76], [10.049, 9.701, 13.914], [5.966, 1.743, 9.612], [1.483, 3.695, 9.043], [5.75, 5.75, 11.008], [0.844, 1.93, 6.46], [7.196, 6.24, 7.953], [6.655, 10.052, 5.602], [10.175, 5.834, 5.473], [2.616, 1.887, 11.821], [10.342, 5.512, 10.081], [2.39, 1.992, 7.023], [0.763, 8.016, 10.381], [3.3, 0.7, 10.997], [7.415, 8.677, 5.996], [6.734, 9.667, 10.56], [9.593, 3.043, 10.23], [3.216, 0.876, 9.363], [9.21, 0.554, 8.129], [8.287, 7.394, 8.371], [10.014, 0.801, 13.86], [6.299, 2.237, 5.738], [8.869, 8.301, 5.352], [2.285, 8.348, 10.807], [10.222, 1.77, 7.659], [3.219, 9.176, 14.956], [7.561, 1.518, 11.526], [3.199, 5.653, 12.16], [7.6, 8.695, 7.638], [9.202, 0.546, 9.754], [2.43, 9.941, 7.263], [4.236, 8.278, 15.832], [5.356, 1.924, 17.774], [6.827, 6.801, 11.567], [3.007, 2.449, 18.818], [6.264, 8.993, 23.637], [2.281, 0.12, 15.895], [0.328, 8.025, 18.943], [2.766, 8.995, 23.639], [9.936, 0.432, 19.898], [7.688, 8.535, 12.883], [7.199, 8.879, 17.158], [4.482, 6.828, 15.11], [4.511, 6.59, 21.635], [9.671, 5.48, 20.025], [2.062, 3.721, 15.868], [4.509, 2.592, 23.211], [9.763, 6.554, 23.596], [1.013, 9.314, 21.826], [2.763, 3.741, 23.648], [7.957, 8.82, 19.093], [6.26, 1.299, 23.582], [7.723, 0.304, 17.428], [2.763, 10.43, 22.105], [1.005, 1.344, 21.626], [6.265, 10.43, 22.109], [4.509, 1.339, 21.625], [7.548, 6.456, 14.344], [9.764, 10.434, 22.112], [9.764, 8.997, 23.644], [2.72, 5.088, 20.012], [4.514, 9.312, 21.82], [8.013, 1.343, 21.63], [4.515, 7.846, 23.215], [1.119, 1.63, 19.405], [7.994, 0.597, 19.42], [1.01, 2.592, 23.216], [3.959, 3.105, 16.888], [6.258, 3.741, 23.638], [1.163, 6.218, 19.57], [2.174, 8.986, 18.493], [8.878, 4.103, 18.625], [8.016, 7.846, 23.216], [0.292, 6.838, 15.139], [6.261, 5.181, 22.115], [2.762, 5.181, 22.121], [7.859, 6.866, 19.506], [3.54, 1.653, 15.412], [1.014, 7.848, 23.221], [9.761, 1.302, 23.586], [6.319, 7.134, 17.892], [2.533, 0.038, 19.925], [6.467, 5.472, 19.919], [9.763, 5.184, 22.122], [8.016, 6.592, 21.634], [10.293, 7.443, 16.996], [6.095, 0.129, 19.956], [3.503, 10.382, 17.618], [8.014, 4.066, 21.829], [8.017, 9.315, 21.823], [3.478, 7.781, 17.226], [2.763, 6.553, 23.592], [4.141, 5.052, 17.266], [2.759, 1.299, 23.577], [1.012, 4.068, 21.834], [6.266, 6.55, 23.586], [9.296, 7.843, 13.97], [8.69, 8.315, 16.044], [4.508, 4.063, 21.824], [8.011, 2.595, 23.216], [9.76, 3.743, 23.648], [4.35, 0.958, 19.195], [1.12, 9.017, 16.72], [1.009, 6.595, 21.638], [2.767, 7.588, 19.685], [2.374, 5.904, 15.69], [2.555, 5.006, 13.499], [6.203, 5.711, 15.901], [7.785, 2.526, 18.957], [8.72, 6.122, 17.84], [1.045, 1.043, 17.457], [5.624, 9.083, 16.01], [7.057, 7.118, 13.067], [7.202, 2.129, 16.336], [9.039, 1.575, 14.931], [4.441, 6.255, 19.113], [7.271, 8.488, 11.356], [2.625, 2.745, 13.698], [1.014, 1.301, 14.537], [0.159, 2.689, 16.303], [1.09, 5.923, 17.555], [2.762, 7.193, 11.87], [0.126, 3.224, 18.645]]}, "structure_after_r2SCAN": {"cell_angstrom": [10.5, 10.5, 29.0], "elements": "Si O O Si O O Si O O O O O O O O O O O Si Si O Si O O O O Si Si O O Si O O Si Si O Si O Si Si O O O O Si Si O O O O O O O Si Si O O O Si Si Si O O Si O O O Si O O O Si O O O O Hf O O O O Hf O O O O Hf O O O O O O Hf O Hf O O Hf O O O O Hf Hf Hf Hf Hf O Hf Hf Hf Hf O Hf Hf Hf O Hf O O O O Hf O Hf O O O O O O O O O O Hf O O Hf O Hf O O O Gd O Gd O O O O Be Gd O Gd Be Gd O Gd O O O", "tags": "0010011010001101100100001001101110110010011110000110110111001001011101011112112111121122221212222122122211212111212211221112211122121222112221121111111111111111111", "positions_angstrom": [[9.808, 4.388, 6.147], [6.827, 3.411, 7.941], [9.966, 7.024, 12.24], [0.954, 9.727, 6.595], [6.502, 7.398, 5.599], [4.935, 6.548, 9.886], [2.899, 4.453, 9.263], [2.878, 5.903, 8.503], [8.691, 7.661, 9.936], [0.759, 0.532, 5.609], [5.803, 4.938, 6.151], [9.678, 7.114, 7.603], [4.839, 5.546, 12.306], [4.866, 0.544, 11.526], [9.866, 4.404, 7.762], [3.214, 8.411, 9.378], [10.012, 1.559, 12.211], [4.779, 7.23, 7.436], [6.358, 0.833, 6.583], [9.061, 1.708, 10.901], [8.28, 4.0, 5.753], [10.03, 7.358, 6.04], [0.396, 3.266, 5.655], [7.738, 0.859, 7.482], [6.253, 4.322, 10.388], [0.888, 8.255, 5.914], [6.811, 3.658, 6.345], [10.104, 7.031, 10.659], [2.452, 9.885, 11.358], [4.859, 0.7, 7.299], [10.4, 4.137, 9.258], [8.594, 4.0, 16.472], [5.574, 3.828, 15.456], [3.263, 0.778, 7.733], [5.812, 3.291, 9.19], [2.912, 4.761, 10.867], [3.914, 7.117, 8.779], [10.159, 9.804, 7.617], [6.306, 0.649, 10.75], [6.037, 6.415, 6.794], [4.265, 3.652, 8.76], [10.093, 9.908, 13.798], [5.944, 1.751, 9.599], [1.471, 3.707, 9.081], [5.782, 5.755, 10.981], [0.844, 1.93, 6.46], [7.196, 6.24, 7.953], [6.655, 10.052, 5.602], [10.175, 5.834, 5.473], [2.71, 1.968, 11.716], [10.325, 5.56, 10.051], [2.39, 1.992, 7.023], [0.785, 8.063, 10.251], [3.327, 0.715, 10.961], [7.415, 8.677, 5.996], [6.752, 9.668, 10.352], [9.502, 3.105, 10.16], [3.232, 0.884, 9.342], [9.21, 0.554, 8.129], [8.287, 7.394, 8.371], [10.063, 1.004, 13.741], [6.299, 2.237, 5.738], [8.869, 8.301, 5.352], [2.286, 8.429, 10.72], [10.222, 1.77, 7.659], [3.202, 9.419, 14.766], [7.546, 1.487, 11.493], [3.232, 5.778, 12.089], [7.6, 8.695, 7.638], [9.216, 0.563, 9.746], [2.43, 9.941, 7.263], [4.258, 8.547, 15.622], [5.331, 2.192, 17.577], [6.886, 6.802, 11.46], [2.973, 2.695, 18.599], [6.248, 9.26, 23.378], [2.276, 0.361, 15.72], [0.318, 8.272, 18.738], [2.75, 9.263, 23.379], [9.919, 0.698, 19.657], [7.817, 8.662, 12.601], [7.201, 9.163, 16.936], [4.535, 7.093, 14.923], [4.495, 6.858, 21.375], [9.651, 5.74, 19.781], [2.098, 3.966, 15.737], [4.493, 2.86, 22.951], [9.746, 6.821, 23.336], [0.997, 9.582, 21.566], [2.746, 4.008, 23.389], [7.993, 9.098, 18.847], [6.244, 1.567, 23.322], [7.702, 0.569, 17.2], [2.747, 10.697, 21.846], [0.989, 1.612, 21.366], [6.249, 10.698, 21.849], [4.492, 1.607, 21.366], [7.616, 6.693, 14.198], [9.748, 10.702, 21.852], [9.748, 9.265, 23.384], [2.694, 5.342, 19.778], [4.498, 9.58, 21.56], [7.997, 1.611, 21.37], [4.498, 8.114, 22.956], [1.088, 1.905, 19.174], [7.981, 0.848, 19.176], [0.994, 2.86, 22.956], [3.923, 3.37, 16.707], [6.241, 4.008, 23.379], [1.143, 6.472, 19.344], [2.161, 9.244, 18.305], [8.796, 4.371, 18.417], [7.999, 8.114, 22.957], [0.299, 7.107, 14.978], [6.245, 5.448, 21.855], [2.745, 5.449, 21.862], [7.86, 7.149, 19.263], [3.555, 1.868, 15.275], [0.997, 8.116, 22.961], [9.745, 1.569, 23.327], [6.331, 7.452, 17.719], [2.511, 0.308, 19.7], [6.511, 5.696, 19.667], [9.747, 5.451, 21.862], [8.0, 6.86, 21.374], [10.279, 7.72, 16.811], [6.082, 0.379, 19.714], [3.491, 10.626, 17.427], [7.997, 4.334, 21.569], [8.001, 9.583, 21.564], [3.496, 8.053, 17.029], [2.747, 6.821, 23.332], [4.171, 5.305, 17.08], [2.743, 1.566, 23.317], [0.996, 4.335, 21.574], [6.25, 6.818, 23.327], [9.33, 8.057, 13.826], [8.696, 8.588, 15.844], [4.492, 4.331, 21.564], [7.995, 2.862, 22.956], [9.744, 4.011, 23.388], [4.336, 1.223, 18.971], [1.124, 9.276, 16.538], [0.993, 6.862, 21.378], [2.734, 7.845, 19.484], [2.394, 6.19, 15.526], [2.534, 5.214, 13.422], [6.244, 5.929, 15.744], [7.754, 2.766, 18.716], [8.705, 6.399, 17.606], [1.032, 1.314, 17.248], [5.64, 9.367, 15.787], [7.163, 7.277, 12.884], [7.145, 2.378, 16.061], [9.068, 1.805, 14.765], [4.445, 6.542, 18.894], [7.429, 8.519, 11.086], [2.729, 2.964, 13.543], [1.05, 1.54, 14.376], [0.133, 2.997, 16.107], [1.04, 6.17, 17.352], [2.8, 7.298, 11.775], [0.039, 3.466, 18.438]]}, "run_times": ["melt and quench of 2 cells with the learned potential PET-MAD, 64 runs (163 atoms): 2,070 to 7,181 s each on 4 vCPUs (AMD EPYC, Intel Xeon).", "r²SCAN relaxation in VASP, 127 runs (163 atoms): 736 to 7,932 s each on 16 vCPUs (AMD EPYC, Intel Xeon).", "HSE06 single point in VASP, 4 runs (163 atoms): 1,262 to 3,246 s each on 16 vCPUs (AMD EPYC)."]}